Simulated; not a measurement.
{"fragment": "Ir(cyclo[C(CH2)CHCHCHCH])", "formula": "IrC6H6", "covered_by": "O*, 4 in the cell, or 3.7 a nm²", "face": "Ir(211)", "about": "Part of a network of reactions for the thermal atomic layer deposition of Ir on itself. The slab was cut from the crystal at rev-vdW-DF2's lattice (a = 3.859 Å), and is 8.5 Å thick, with its lowest 50% of atoms held. It has (111) terraces three atoms wide, between (100) steps. In rev-vdW-DF2's tests of this slab with Cl, CO and an adatom, a finer k-mesh than the energies' moved an energy of adsorption by up to 0.008 eV (0.4%), a wider cell (where the site was the same) by 0.009 eV (0.5%), and more held layers by 0.02 eV (1.2%), where the percentages are of those energies' mean size.", "method": "Plane-wave PAW DFT in our DFT code. rev-vdW-DF2 made the structures and vibrations, from starts that learned potentials proposed, and r²SCAN+rVV10, optB88-vdW and RPBE are single points on those structures. optB88-vdW is close kin to rev-vdW-DF2, so their agreement shows little. RPBE has no dispersion, so it binds large fragments too weakly, to the slab and to each other. A star marks what is adsorbed. Energies are electronic, with no zero-point energy unless they say so. PET-MAD ran with D3 dispersion. The slab is Ir72, with its lowest 36 atoms held, in a cell of 1.09 nm² by 25 Å, with a dipole correction. Its k-mesh is 2×2 shifted for structures and 3×3 shifted for energies, which are extrapolated from a Gaussian smearing of 0.2 eV. Each energy had a search for lower electronic states. rev-vdW-DF2's also tested for a magnet, and the other methods have spin only where it found one. In a bond or a structure the slab's atoms are marked (s) and the layer's (l), and z is from the slab's highest atom under the layer alone. Atoms count as bonded within 1.22 times the sum of their covalent radii plus 0.1 Å, and hollows of different stacking aren't told apart. Wavenumbers are with the slab held still, so by the reduced mass the stretch of a bond to one of its atoms is too low, by up to about half where that atom is much the lighter. The layer is held still too, so the stretch of a heavy atom's bond to one of its light atoms can be several times too low. The layer's copies are spectators, and whatever the equation names is added to them. Every structure has that same count, which stay whole on the slab but are arranged anew, and its energy is taken against the layer alone, as its own search arranged it, which needn't be the lowest way. What is added can squeeze the spectators into the rest of a small cell, which can cost more than on a wide face at this coverage. Only a metal atom that is added, bare or in a complex, may bond to spectators, and not if one of its ligands is their like. Any other bond to one counts as another species, and so as another step. Whether such a layer would form, or last at a process's temperature, isn't tested here.", "the_layer_alone_in_rev-vdW-DF2": {"copies_by_their_bonds": {"O to 2 Ir": 4}}, "known_errors": ["Against 9 binding energies of H, O and small molecules on Ru, Rh and Ir, derived from measurements, the mean absolute error was 0.33 eV (29% of the mean size) in rev-vdW-DF2, 0.49 (43%) in r²SCAN+rVV10, 0.33 (29%) in optB88-vdW and 0.29 (25%) in RPBE. In rev-vdW-DF2, all of them were too strong. RPBE's error is mostly that of NH₃ and two alkanes, which it binds too weakly or not at all. In rev-vdW-DF2, 7 differences between them of over 0.2 eV (0.61 on average) were 25% off, and 100% had the right sign. So rev-vdW-DF2 missed our pass mark (0.2 eV and 25%, with differences under 50% off and 85% right in sign). Trends between faces are barely tested. No measured case had a halogen, a precursor or a large ligand, or was on Mo or a compound.", "In all 26 whole reactions that were checked against tabulated enthalpies (of metal halides, carbonyls and RuO₄), all four methods put the way from the gaseous precursor to the film too far uphill, by a mean 1.6 to 1.9 eV a molecule (47% to 57% of the mean size). Their spread doesn't show this error, and how it's shared among the steps is unknown.", "That check is of clean faces. Among spectators only two values were checked, water's binding among O on Ru and CO's barrier to burning among O on Rh (with 0.44 of a layer, against the measured 0.5), and the mean absolute error was 0.18 eV (20% of the mean size) in rev-vdW-DF2, 0.33 (37%) in r²SCAN+rVV10, 0.18 (21%) in optB88-vdW and 0.27 (30%) in RPBE. These are too few for a pass.", "A lower arrangement may exist. A fragment that is no step's reactant has seldom had such a start.", "Of 161 random states and tops on covered faces, a search twice as long from another seed found one lower by over 0.1 eV for 29 (18%), by 1.12 eV at most, and only a higher one for 25. It found one for 1 of the 2 that had none.", "In 14 random cases with no spin in the narrower cells, VASP's r²SCAN+rVV10 gave the saddles' heights over their two ends within 0.008 eV of this program's on average (1.0% of their mean size), and 0.04 eV at worst."], "search": "The learned potential PET-MAD relaxed 68 starts, and then 32 changes to the lowest. Some were set aside, as it broke up (1 start); it bonded to a spectator (1 start). Another learned potential relaxed the lowest again. DFT relaxed 5 of the proposed structures.", "reaction": "Ir(solid) + 6 CH4(g) → Ir(cyclo[C(CH2)CHCHCHCH])* + 9 H2(g)", "its_energy_eV": {"covered": {"rev-vdW-DF2": 4.89, "r²SCAN+rVV10": 5.38, "optB88-vdW": 4.92, "RPBE": 6.8, "range": "1.91 eV, 35% of their mean size (0.49 eV without RPBE)", "signs": "agree"}, "clean": {"rev-vdW-DF2": 3.88, "r²SCAN+rVV10": 4.31, "optB88-vdW": 4.02, "RPBE": 5.99}}, "rise_from_the_clean_face_eV": {"rev-vdW-DF2": 1.01, "r²SCAN+rVV10": 1.07, "optB88-vdW": 0.9, "RPBE": 0.81, "range": "0.26 eV, 27% of their mean size (0.17 eV without RPBE)", "signs": "agree"}, "in_rev-vdW-DF2": {"bonded": "Ir to 5 Ir; C to 1 Ir", "bonded_on_the_clean_face": "Ir to 5 Ir; C to 1 Ir (×5)", "bonds_to_the_slab_Å": {"Ir1–Ir(s)": [2.61, 2.63, 2.7, 2.77, 2.79], "C2–Ir(s)": [2.17]}, "own_bonds_Å": {"Ir1–C5": 2.22, "C2–C5": 1.47, "Ir1–C6": 2.22, "C5–C6": 1.46, "Ir1–C8": 2.24, "C6–C8": 1.43, "Ir1–C10": 2.23, "C8–C10": 1.44, "Ir1–C12": 2.21, "C5–C12": 1.45, "C10–C12": 1.43}, "bader_charge_e": 0.33, "bader_charges_e": {"Ir1": 0.25, "C2": -0.1, "C5": -0.06, "C6": -0.08, "C8": -0.07, "C10": -0.07, "C12": -0.08}, "work_function_eV": {"the_layer_alone": 6.24, "with_it": 5.02}, "wavenumbers_cm-1": "73 96 97 116 126 152 294 322 355 386 466 546 631 640 705 800 826 847 897 901 923 991 1012 1025 1034 1045 1223 1224 1309 1346 1382 1405 1432 2987 3049 3122 3131 3143 3155", "to_the_nearest_spectators_Å": ["H7–O(l) 2.25", "H11–O(l) 2.48", "H4–O(l) 2.94"], "structure_Å": "Ir1 0.00 0.00 0.73; C2 -0.25 -2.76 2.14; H3 -1.23 -3.08 2.52; H4 0.53 -3.47 2.42; C5 0.09 -1.37 2.47; C6 -0.86 -0.30 2.75; H7 -1.93 -0.43 2.92; C8 -0.17 0.95 2.75; H9 -0.61 1.92 2.94; C10 1.22 0.68 2.46; H11 2.01 1.43 2.40; C12 1.38 -0.73 2.29; H13 2.30 -1.25 2.04; Ir(s) 1.04 -0.82 -1.52; Ir(s) -1.09 0.91 -1.49; Ir(s) 1.35 1.73 -0.85; Ir(s) -2.53 -0.86 -0.06; Ir(s) -0.42 -2.63 -0.02; O(l) -3.47 0.04 1.35; O(l) 2.84 3.56 1.42; O(l) 2.86 -4.87 1.28"}, "notes": ["Ir(cyclo[C(CH2)CHCHCHCH])* is bound differently on the clean face (Ir to 5 Ir; C to 1 Ir (×5)), so the two faces' values are of unlike states."], "doubts": ["Some of these results are doubtful; see the notes after them."], "notes_on_the_results": {"doubts": ["Ir(cyclo[C(CH2)CHCHCHCH])* on the clean face has a ring that lies on the slab, and holds its Ir by only one carbon, so it's well on the way to splitting."]}, "run_times": ["a search for a fragment's layers with the learned potential PET-MAD (94 atoms): 4,144 s on 16 vCPUs (AMD EPYC).", "anneals by molecular dynamics, and relaxations with a learned potential, and not DFT (76 atoms): 67 s on one shared H100.", "relaxations with a learned potential, and not DFT, 2 runs (76 to 89 atoms): 1 s each on one shared H100.", "rev-vdW-DF2 relaxation of a slab in our DFT code, 9 runs (76 to 89 atoms): 75 to 588 s each on 16 vCPUs (AMD EPYC, Intel Xeon).", "rev-vdW-DF2 single point on a slab in our DFT code, with a search for lower electronic states, 3 runs (76 to 89 atoms): 44 to 393 s each on 16 vCPUs (AMD EPYC, Intel Xeon).", "a search for a fragment's poses with the learned potential PET-MAD (85 atoms): 650 s on 16 vCPUs (AMD EPYC).", "a search for a fragment's poses among spectators with the learned potential PET-MAD (89 atoms): 544 s on 16 vCPUs (Intel Xeon).", "r²SCAN+rVV10 single point on a slab in our DFT code, with a search for lower electronic states, 2 runs (76 to 89 atoms): 181 to 210 s each on 16 vCPUs (AMD EPYC).", "optB88-vdW single point on a slab in our DFT code, with a search for lower electronic states, 2 runs (76 to 89 atoms): 52 to 75 s each on 16 vCPUs (AMD EPYC, Intel Xeon).", "RPBE single point on a slab in our DFT code, with a search for lower electronic states, 2 runs (76 to 89 atoms): 50 to 155 s each on 16 vCPUs (AMD EPYC, Intel Xeon).", "rev-vdW-DF2 force constants of an adsorbate by finite differences in our DFT code, 3 runs (89 atoms): 584 to 631 s each on 16 vCPUs (AMD EPYC)."]}